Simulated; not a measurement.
{"material": "amorphous Fe₅₄Co₂₀P₁₇B₉", "nominal_atomic_percent": {"B": 9.0, "Co": 20.0, "Fe": 54.0, "P": 17.0}, "how_its_cells_were_made": "The learned potential PET-OMat-S 1.0 cooled 4 melts of about 100 atoms (starting temperature 2500 to 2800 K) at 68 to 77 K/ps, with its pressure corrected to DFT's, to 45% of their starting temperature, and then to 300 K in a few ps. VASP, in r²SCAN at one k-point, with collinear spin from a ferromagnetic start, then relaxed each glass's atoms and volume at 0 K. So fast a quench leaves more disorder than a real glass has, and the composition may really crystallise or unmix.", "cell": "Number 1 of 4. One cell's values scatter about the glass's.", "atoms_in_the_cell": {"B": 9, "Co": 20, "Fe": 54, "P": 17}, "structure": {"method": "A learned potential's quench, relaxed in r²SCAN by VASP.", "cubic_cell_side_angstrom": 10.32, "positions_angstrom": {"B": [[1.13, 6.26, 9.45], [0.9, 3.6, 0.33], [9.59, 7.42, 1.49], [3.85, 4.62, 8.2], [2.85, 6.48, 0.09], [2.21, 6.42, 6.38], [8.78, 7.67, 8.13], [6.0, 6.31, 7.59], [5.62, 4.49, 1.79]], "Co": [[5.34, 5.95, 3.25], [1.99, 4.53, 7.08], [6.83, 7.59, 4.07], [3.82, 8.37, 10.31], [4.96, 3.63, 4.01], [6.07, 9.79, 4.86], [4.28, 6.66, 6.61], [4.13, 0.43, 1.49], [2.43, 4.65, 9.64], [4.34, 3.95, 6.38], [10.09, 10.21, 6.29], [2.85, 8.78, 4.03], [7.56, 9.06, 2.08], [4.57, 6.15, 9.11], [0.03, 4.57, 9.05], [9.24, 8.01, 6.07], [0.46, 9.24, 4.37], [6.5, 0.27, 0.33], [0.6, 2.13, 9.24], [3.95, 9.39, 6.28]], "Fe": [[8.39, 3.85, 5.23], [9.81, 9.77, 2.16], [4.19, 0.7, 4.01], [2.58, 2.44, 0.56], [4.69, 4.07, 10.27], [5.48, 2.45, 1.98], [0.72, 6.64, 4.98], [1.73, 0.54, 7.69], [6.82, 1.98, 4.19], [8.23, 5.81, 7.29], [6.08, 4.38, 8.25], [8.07, 9.63, 7.99], [7.56, 6.64, 1.52], [8.43, 3.19, 7.94], [7.96, 1.32, 6.17], [0.31, 2.36, 6.44], [4.48, 0.28, 8.59], [0.48, 4.1, 4.7], [0.31, 6.54, 7.5], [6.53, 1.7, 8.36], [0.95, 5.63, 1.07], [6.94, 3.12, 0.19], [2.07, 0.54, 5.26], [4.82, 1.54, 6.16], [1.76, 0.64, 2.79], [0.28, 8.82, 8.38], [1.16, 3.45, 2.47], [7.23, 4.32, 3.04], [5.23, 8.27, 8.29], [6.16, 5.4, 5.55], [5.08, 8.53, 2.49], [9.54, 5.5, 2.91], [2.31, 0.19, 10.1], [9.06, 7.73, 3.51], [8.55, 1.25, 10.01], [2.57, 2.96, 4.6], [3.31, 5.51, 4.78], [3.14, 6.91, 2.08], [9.2, 3.88, 0.86], [0.96, 7.65, 2.7], [5.17, 6.33, 0.96], [1.7, 8.47, 6.31], [10.12, 1.45, 4.21], [8.03, 1.47, 2.07], [6.86, 7.9, 6.52], [9.48, 6.64, 9.88], [3.56, 2.57, 8.58], [8.36, 9.91, 4.38], [8.64, 8.83, 10.2], [3.48, 4.51, 2.1], [1.12, 8.09, 0.32], [0.12, 1.73, 1.33], [2.54, 6.96, 8.31], [7.09, 6.95, 9.16]], "P": [[9.23, 3.16, 3.07], [8.3, 6.16, 4.97], [6.48, 3.15, 6.34], [10.03, 4.45, 6.84], [6.14, 8.37, 0.27], [4.93, 1.77, 10.19], [3.32, 2.29, 2.63], [1.66, 5.5, 3.23], [4.7, 7.77, 4.76], [6.08, 10.08, 7.02], [8.01, 4.89, 9.53], [2.72, 9.1, 1.82], [9.42, 1.14, 7.93], [0.12, 10.25, 10.27], [2.58, 2.35, 6.67], [6.14, 0.31, 2.74], [2.91, 9.08, 8.31]]}}, "density": {"method": "The volume that VASP's r²SCAN gave after the learned potential's quench.", "known_error": "Against 31 measured amorphous metals it was 3% high on average, and its root-mean-square error in a change was 9%.", "g_per_cm3": 7.28}}